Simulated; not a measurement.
{"formula": "BaPdNpS3", "space_group": "P2_1/m", "property": "electric field gradients and quadrupole couplings", "method": {"name": "r²SCAN", "program": "dft", "known_error": "In our tests on 74 crystals, none a known magnet or with a U, 83 quadrupole couplings lay typically 10% from the measured ones, but small ones can be far off, and in four salts with nearly degenerate d orbitals Fe's Mössbauer splittings were mostly 1.6 to 3 times too large."}, "notes": ["The gradients are for atoms at rest. Vzz is the tensor's principal value of largest size. A coupling is the size of eQVzz/h, for the isotope's tabulated quadrupole moment Q (Stone, IAEA, INDC(NDS)-0833, 2021). A site's number counts its element's sites in the structure's order.", "Spin–orbit coupling is left out, which can move the gradients at and beside Np. In our tests it moved some heavy elements' by next to nothing, and Bi's in Bi₂Se₃ by over half.", "The gradients are those of the magnetic state, whose order, uneven filling of the orbitals or slight distortion can give a site a gradient or an asymmetry that the structure's symmetry forbids. Where it makes a site's atoms differ, the largest is given. An NQR line leaves out the hyperfine field of that order, which would split it.", "The remaining notes are on the crystal's structure and ground state.", "A partly filled 5f shell has several states in r²SCAN, and a calculation can end in one that is up to 0.1 eV per atom above the lowest, with another gap and another ranking of the magnetic orders. In our tests, r²SCAN's volumes for metals with moments on uranium, plutonium or americium ran from 6% too small to 15% too large.", "The ground state's moments on neptunium are the spins alone, without the orbital moments that spin–orbit coupling brings. The real moments on neptunium, and their order, may be quite different, and in many such metals they vanish.", "DFT can miss strong correlation in the 5f bands of neptunium, so the real states at the Fermi level may be quite different.", "r²SCAN can give a metal moments that are too large, or that the real one lacks, and can choose the wrong order."], "caution": "Some of these results are doubtful; see the notes after them.", "structure": {"cell": {"a": 8.531, "b": 4.081, "c": 9.122, "beta": 107.35}, "sites": [["Ba", "2e", 0.2019, 0.25, 0.2399], ["Pd", "2e", 0.1032, 0.25, 0.5595], ["Np", "2e", 0.6844, 0.25, 0.1692], ["S", "2e", 0.1079, 0.25, 0.8635], ["S", "2e", 0.55, 0.25, 0.8481], ["S", "2e", 0.7641, 0.25, 0.4757]], "relaxed_in": "r²SCAN", "starting_structure": "a calculated one from the Alexandria database"}, "values": {"sites": {"Ba": {"Vzz_1e21_V_per_m2": -6.36, "asymmetry": 0.09, "isotope": "137Ba", "quadrupole_coupling_size_MHz": 36.3, "highest_NQR_line_MHz": 18.2}, "Pd": {"Vzz_1e21_V_per_m2": null}, "Np": {"Vzz_1e21_V_per_m2": null}, "S1": {"Vzz_1e21_V_per_m2": 2.29, "asymmetry": 0.02, "Vzz_axis": "along c (towards a neighbouring Pd)", "isotope": "33S", "quadrupole_coupling_size_MHz": 3.84, "highest_NQR_line_MHz": 1.92}, "S2": {"Vzz_1e21_V_per_m2": -0.24, "asymmetry": 0.45, "Vzz_axis": "along c", "isotope": "33S", "quadrupole_coupling_size_MHz": 0.403, "highest_NQR_line_MHz": 0.208}, "S3": {"Vzz_1e21_V_per_m2": -7.48, "asymmetry": 0.98, "isotope": "33S", "quadrupole_coupling_size_MHz": 12.5, "highest_NQR_line_MHz": 7.22}}}, "ground_state": {"method": "r²SCAN", "program": "dft", "energy_above_hull_meV_per_atom": 31, "magnetic_order": "antiferromagnetic"}, "notes_on_the_results": {"notes": ["In 10²¹ V/m², Vzz comes out as +6.31 (asymmetry 0.72) at Pd. That isn't given as a value, since it's what is left of large parts that cancel, on which our codes have disagreed.", "In 10²¹ V/m², Vzz comes out as +10.0 (asymmetry 0.40) at Np. That isn't given as a value, since the f shell may be partly filled, and this calculation can't be relied on for which of its orbitals are filled.", "At S2, a coarser mesh of k-points changes the gradient by 19%.", "By Löwdin's projections, S1's p orbital along the axis of Vzz holds 1.57 electrons, and the two across it 1.56 each on average; S2's p orbital along the axis of Vzz holds 1.56 electrons, and the two across it 1.55 each on average; S3's p orbital along the axis of Vzz holds 1.57 electrons, and the two across it 1.50 each on average. These counts move charge from anions to cations, so they compare only between sites with like neighbours, and to about 0.03 electron. In our tests an imbalance of under 0.2 electron followed the gradient poorly.", "At Ba, a coarser mesh of k-points may change the gradient by up to a quarter, or by 0.04 × 10²¹ V/m² where it is small.", "Where the asymmetry is near 1, Vzz's sign and axis say little."]}, "run_times": {"this_property": ["r²SCAN single point with electric field gradients, 2 runs (24 atoms, spin-polarised): 7.3 min (144 k-points) and 14 min (324 k-points) on 16 vCPUs (Intel Xeon).", "r²SCAN single point (24 atoms, 144 k-points, spin-polarised): 12 min on 16 vCPUs (Intel Xeon).", "Together these used 8.7 vCPU-hours."]}}